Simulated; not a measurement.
{"formula": "C21H13NOS2", "space_group": "P-1", "property": "refractive index and optical absorption", "method": {"name": "r²SCAN+rVV10 by independent particles, moved to HSE06's gap, without excitons, local fields, phonons or spin–orbit coupling", "program": "dft", "known_error": "In our tests on three crystals of molecules or rare-gas atoms the refractive index was 6 to 9% too high, partly because their relaxed cells are denser than the measured ones."}, "notes": ["Local fields, which are strong in a molecule or a molecular ion, would lower the index most along its bonds, and can halve the birefringence, though they hardly changed a carbonate's.", "The onsets rest on HSE06's gap, which is too narrow in such crystals, and leave out excitons, which lower a real edge and so take back much of that error, or reverse it. In our two tests, that gap lay 0.3 and 0.4 eV above the measured edge of absorption.", "Coordinates of k are in the reciprocal axes of the conventional cell."], "caution": "The crystal's structure or ground state is in some doubt; see the notes after the results.", "structure": {"cell": {"a": 7.248, "b": 10.033, "c": 11.284, "alpha": 105.77, "beta": 98.83, "gamma": 91.51}, "sites": [["C", "2i", -0.0025, 0.2669, 0.0471], ["C", "2i", 0.0052, 0.5236, 0.197], ["C", "2i", 0.0317, 0.8214, 0.0743], ["C", "2i", 0.0945, 0.0807, 0.8888], ["C", "2i", 0.1107, 0.4677, 0.2954], ["C", "2i", 0.1254, 0.6943, 0.4602], ["C", "2i", 0.1522, 0.2537, 0.135], ["C", "2i", 0.1598, 0.5565, 0.4187], ["C", "2i", 0.1739, 0.3358, 0.2659], ["C", "2i", 0.1893, 0.7688, 0.584], ["C", "2i", 0.255, 0.0735, 0.9715], ["C", "2i", 0.2596, 0.2819, 0.3658], ["C", "2i", 0.2842, 0.1598, 0.0926], ["C", "2i", 0.2962, 0.3699, 0.4833], ["C", "2i", 0.3062, 0.1335, 0.3492], ["C", "2i", 0.3515, 0.1958, 0.6022], ["C", "2i", 0.3703, 0.3343, 0.5966], ["C", "2i", 0.4026, 0.1662, 0.7161], ["C", "2i", 0.4463, 0.4387, 0.705], ["C", "2i", 0.4779, 0.2714, 0.8223], ["C", "2i", 0.4972, 0.5925, 0.1833], ["H", "2i", 0.052, 0.7482, 0.3987], ["H", "2i", 0.0783, 0.3919, 0.7634], ["H", "2i", 0.0737, 0.0116, 0.7948], ["H", "2i", 0.099, 0.5612, 0.1437], ["H", "2i", 0.1531, 0.8109, 0.1397], ["H", "2i", 0.226, 0.066, 0.2634], ["H", "2i", 0.3559, -0.0002, 0.9397], ["H", "2i", 0.4122, 0.1564, 0.1554], ["H", "2i", 0.3806, 0.0607, 0.721], ["H", "2i", 0.4547, 0.1217, 0.3453], ["H", "2i", 0.4362, 0.5109, 0.1006], ["H", "2i", 0.4571, 0.5452, 0.7008], ["H", "2i", 0.4844, 0.7532, 0.0897], ["O", "2i", 0.2599, 0.5052, 0.5065], ["N", "2i", 0.2454, 0.8294, 0.6877], ["S", "2i", 0.1619, 0.6079, 0.9103], ["S", "2i", 0.2459, 0.0634, 0.4716]], "relaxed_in": "r²SCAN+rVV10", "starting_structure": "a measured one from the Crystallography Open Database"}, "values": {"refractive_index_at_long_wavelengths": 2.04, "electronic_permittivity": 4.14, "refractive_index_at_589_nm": 2.32, "refractive_index_at_589_nm_by_polarisation": {"at 24° from a": 1.74, "at 30° from c": 2.4, "at 32° from b": 2.72}, "birefringence_at_long_wavelengths": 0.63, "birefringence_at_589_nm": 0.981, "abbe_number": null, "onset_of_direct_absorption_at_1_per_μm_eV": 2.36, "onset_above_band_gap_eV": 0.33, "onset_of_direct_absorption_at_10_per_μm_eV": 2.42, "direct_absorption_at_589_nm_per_μm": 0.13, "efficiency_of_an_ideal_solar_cell_0.5_μm_thick_by_direct_absorption_percent": 14.6}, "ground_state": {"method": "r²SCAN+rVV10", "program": "dft", "energy_above_hull_meV_per_atom": 242, "magnetic_order": "none"}, "notes_on_the_results": {"notes": ["Every transition is moved up by 0.59 eV, which makes the least direct gap 2.03 eV, as in HSE06. That is also its band gap.", "The transition across r²SCAN+rVV10's least direct gap, at the zone-boundary point k = (0, 0, 0.5), is forbidden or nearly so: its Kane energy 2|p|²/m is under 0.01 eV. The first transition at that point whose mean Kane energy is 1 eV or more lies 1.90 eV higher.", "Direct absorption that is under 1 per μm, but can still matter in a thick piece, begins at the least direct gap of 2.03 eV.", "Some polarisation reaches 1 per μm at 2.30 eV, and at 2.45 eV all of them do, a spread of 0.14 eV. The first polarisation lies at 29° from b and the last at 44° from a, 78° apart.", "Up to 9 eV, the mean ε₂, smoothed by 0.1 eV, has peaks of 3.9 at 2.5 eV, 4.7 at 4.0 eV, 2.9 at 4.8 eV and 2.3 at 5.8 eV.", "Light of 589 nm lies above the direct gap, so the index there is the real part of a complex one, which we haven't tested and which can change fast with the wavelength. The mean index doesn't rise from 656 nm to 486, where it is 2.22 and 1.58, so it has no Abbe number.", "Sunlight (AM1.5G) offers 13.9 mA/cm² above the band gap of 2.03 eV, of which a film 500 nm thick on a mirror, with no reflection at its front, absorbs 9.2. With only the radiative loss of a perfect absorber with that gap, a film's efficiency would be 14.6%.", "The remaining notes are on the crystal's structure and ground state.", "In our tests on crystals of molecules, so narrow a gap in r²SCAN+rVV10 was typically 25 to 40% narrower than HSE06's, which may itself be too narrow."]}, "run_times": {"this_property": ["HSE06 single point with band energies (76 atoms, 12 k-points, bands at 4 k-points): 40 s on 32 vCPUs (Intel Xeon).", "r²SCAN+rVV10 single point with independent-particle optics (76 atoms, 24 k-points, 306 bands, k·p interpolation between the k-points): 64 s on 16 vCPUs (Intel Xeon).", "r²SCAN+rVV10 single point with independent-particle optics (76 atoms, 24 k-points, 1 k-point for the optics, 91 empty bands): 64 s on 16 vCPUs (Intel Xeon).", "Together these used 55 vCPU-minutes."]}}